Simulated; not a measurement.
{"formula": "LaAu2Sn", "space_group": "P6_3/mmc", "property": "optical response and colour of a metal", "method": {"name": "r²SCAN", "program": "dft", "known_error": "In our tests on 21 metals, its reflectance near 633 nm missed the measured one by 4 percentage points in the median, but by 19 to 28 in copper, TiN and AuAl₂, and in an earlier test by 38 in VN."}, "notes": ["The spectrum is that of independent particles, without local fields or spin–orbit coupling. The free electrons' damping isn't calculated, but taken as 0.1 eV. The transitions between bands are smeared by 0.1 eV, and their lifetimes, which would smooth peaks and dips, are left out.", "A reflectance is a flat surface's at normal incidence, and the colour is that of its mirror reflection in daylight. They and ε are means over polarisations. The film is free-standing and has that mean ε, and the sunlight is AM1.5G. The sphere is far smaller than the wavelength, and a value for a range is a mean over photon energy.", "r²SCAN puts the filled d bands of Au too high, so any transitions from them begin too low, in a true metal by some tenths of an eV. r²SCAN misplaces the f levels of La, so the transitions from or to them are unreliable.", "The lowest plasmon is taken as the first energy at which ε₁ rises through zero with an ε₂ under 2, or under 5 if that zero is sharp. The strongest peak of energy loss can lie far higher. Over 8 eV ε₁ often grazes zero, so the plasmon can be many eV wide, and another zero could have counted. Its energy hasn't been tested against measurement."], "structure": {"cell": {"a": 4.76, "c": 9.847}, "sites": [["La", "2c", "1/3", "2/3", 0.25], ["Au", "4f", "1/3", "2/3", 0.5975], ["Sn", "2a", 0, 0, 0]], "relaxed_in": "r²SCAN", "starting_structure": "a calculated one from the Open Quantum Materials Database"}, "values": {"unscreened_plasma_energy_of_free_electrons_eV": 4.32, "least_unscreened_plasma_energy_over_polarisations_eV": 3.03, "polarisation_of_plasmon_and_onset": "across c", "lowest_plasmon_eV": 12.27, "interband_onset_eV": null, "reflectance_percent": {"450 nm": 46, "550 nm": 47, "633 nm": 50, "650 nm": 51}, "permittivity_at_633_nm": {"ε1": -0.53, "ε2": 14}, "interband_ε2": {"0.5 eV": 95, "0.75 eV": 49, "1 eV": 26, "1.25 eV": 14, "1.5 eV": 14, "2 eV": 14, "3 eV": 13, "5 eV": 6.9}, "plasmonic_quality_−ε1/ε2_at_633_nm": 0.04, "colour_CIELAB": {"L*": 75, "a*": 0, "b*": 2, "C*": 2}, "sunlight_absorbed_by_an_opaque_piece_percent": 42, "daylight_through_a_10_nm_film_percent": 30, "width_of_hyperbolic_range_eV": 0.0, "absorption_of_a_small_sphere_in_water_um2_per_um3": {"400 to 700 nm": 18, "700 to 1350 nm": 6.9}, "mean_interband_ε2_from_800_to_2500_nm": 34}, "ground_state": {"method": "r²SCAN", "program": "dft", "energy_above_hull_meV_per_atom": 1, "magnetic_order": "none"}, "notes_on_the_results": {"notes": ["The free electrons' plasma energy is 4.32 eV (4.8 across c and 3.0 along c). The plasmon is given for light polarised across c, where the crystal conducts best. That polarisation's ε₁ first rises through zero at 2.23 eV, but with an ε₂ of 13 that is too damped to count as a plasmon. The lowest zero that is sharp, or has little loss, is the plasmon at 12.27 eV.", "Up to 8 eV, the mean ε₂ of the transitions between bands has a local peak of 17 at 1.7 eV. For light polarised across c, the ε₂ of the transitions between bands is already over 1 at 0.3 eV, the lowest energy that is looked at, so no onset is given. A clear window, in which it stays under 1 just above the plasmon, is looked for only where the plasmon lies under 5 eV.", "At 633 nm, by axis, ε is −2.5 + 14i across c and 3.5 + 16i along c. Depending on the polarisation, it reflects 51% across c and 47% along c, a contrast of 5 points by the unrounded values.", "The absorption of a small sphere of it in water has no strong, clear peak between 0.5 and 5 eV, but rises to 62 μm² per μm³ by 5 eV. The sphere's plasmon needs ε₁ near −3.5 and a small ε₂.", "From 5.15 eV to 6.43 eV, ε₁ is negative for one polarisation and positive for another, and that is the widest of several such stretches. But to count as hyperbolic it has to be larger in size than ε₂ in both, and no such range is 0.05 eV wide. Within that stretch it comes nearest at 6.20 eV, where ε is −3.4 + 6.2i across c and 0.93 + 5.6i along c."]}, "run_times": {"this_property": ["r²SCAN single point with independent-particle optics (8 atoms, 405 k-points, 79 empty bands, k·p interpolation between the k-points): 37 min on 4 vCPUs (AMD EPYC)."]}}